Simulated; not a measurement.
{"formula": "Bi12GeO20", "space_group": "I23", "property": "refractive index and optical absorption", "method": {"name": "r²SCAN by independent particles, moved to HSE06's gap, without excitons, local fields, phonons or spin–orbit coupling", "program": "dft", "known_error": "In our tests on 54 crystals with direct gaps over 1.2 eV, it missed the refractive index measured below the gap by 3% on average, while Abbe numbers were about a quarter too high, and absorption near the edge was often only half the measured."}, "notes": ["If p, d or f levels of Bi form a band edge, spin–orbit coupling mixes them, which can brighten a weak or forbidden transition, though not one that parity forbids.", "The onsets share the error of HSE06's gap. In our tests on 56 compounds of Tl, Pb or Bi, HSE06 without spin–orbit coupling missed the measured gap by 0.5 eV on average, and was usually too wide.", "Coordinates of k are in the reciprocal axes of the conventional cell.", "The remaining notes are on the crystal's structure and ground state.", "With spin–orbit coupling a gap in r²SCAN is usually too narrow, so it needn't be nearer the real one than the gap without."], "caution": "Some of these results are doubtful; see the notes after them.", "values": {"refractive_index_at_long_wavelengths": 2.32, "electronic_permittivity": 5.39, "refractive_index_at_589_nm": 2.42, "abbe_number": 19, "onset_of_direct_absorption_at_1_per_μm_eV": 3.98, "onset_above_band_gap_eV": 0.36, "onset_of_direct_absorption_at_10_per_μm_eV": 4.15, "direct_absorption_at_589_nm_per_μm": 0, "efficiency_of_an_ideal_solar_cell_0.5_μm_thick_by_direct_absorption_percent": 0.0}, "measured": ["Measured: refractive index 2.6 (single crystal, at 633 nm).", "Measured: refractive index 2.5476 (sillenite, single crystal, at 632.8 nm).", "Measured: refractive index 2.54 (single crystal, at 660 nm)."], "structure": {"cell": {"a": 10.191}, "sites": [["Bi", "24f", 0.0165, 0.1762, 0.6813], ["Ge", "2a", 0, 0, 0], ["O", "8c", 0.1003, 0.1003, 0.1003], ["O", "8c", 0.3049, 0.3049, 0.3049], ["O", "24f", 0.0127, 0.3663, 0.2515]], "relaxed_in": "r²SCAN", "starting_structure": "a measured one from the Crystallography Open Database"}, "ground_state": {"method": "r²SCAN", "program": "dft", "energy_above_hull_meV_per_atom": 0, "magnetic_order": "none"}, "notes_on_the_results": {"notes": ["Every transition is moved up by 0.69 eV, which makes the least direct gap 3.97 eV, as in HSE06. The band gap in HSE06 is 3.62 eV, and without phonons nothing is absorbed between the two.", "The transition across r²SCAN's least direct gap, at a point near k = (0.6, 0, 0), is weak: its Kane energy 2|p|²/m is 0.41 eV, as a mean over polarisations. That is summed over the 2 transitions within about 0.03 eV of the lowest. The first transition at that point whose mean Kane energy is 1 eV or more lies 1.08 eV higher.", "Up to 11 eV, the mean ε₂, smoothed, has a peak of 8.7 at 6.4 eV.", "Spin–orbit coupling, which is left out, narrows the least direct gap by 0.42 eV, and may move the onsets by as much.", "The remaining notes are on the crystal's structure and ground state.", "The ground state's band edges weren't searched for again with spin–orbit coupling, so its gap with that may be too wide.", "Without spin–orbit coupling, a wide gap in r²SCAN of an oxide of Bi is typically within about 10% of the measured edge of absorption."]}, "run_times": {"this_property": ["HSE06 single point with band energies (33 atoms, 3×3×3 k-mesh, bands at 2 k-points): 3.3 min on 16 vCPUs (AMD EPYC).", "r²SCAN single point with independent-particle optics, 2 runs (33 atoms, 32 k-points): 55 s (1 k-point for the optics, 55 empty bands) and 8.7 min (108 empty bands) on 4 vCPUs (AMD EPYC).", "Together these used 91 vCPU-minutes."]}}